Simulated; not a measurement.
{"formula": "Pb2MoO5", "space_group": "C2/m", "property": "infrared spectrum", "method": {"name": "r²SCAN, from the harmonic vibrations at Γ and the Born charges", "program": "dft", "known_error": "In our tests of r²SCAN on 200 measured infrared and Raman lines of 41 crystals, half of the frequencies were within 1.6% and nine in ten within 7%, soft ones worst, but no intensity was compared with a measurement."}, "notes": ["By symmetry, the optical modes are 14Ag + 10Bg, seen in Raman spectra alone; and 8Au + 13Bu, seen in infrared spectra alone.", "Only a few kinds of bond are examined in naming a mode's motion, so it may also stretch others.", "The lines are at their harmonic, transverse frequencies. Stability away from Γ wasn't calculated. Intensities are areas, averaged over directions and for a mole of the formula as it's written. A relative one has the largest as 100, and is null where symmetry forbids the line. Brackets give the direction of the field that is absorbed. Only the main shares of the kinetic energy are given.", "The values leave out spin–orbit coupling.", "The remaining notes are on the crystal's structure and ground state.", "In a wide-gap oxide of Ti, V, Nb, Ta, Mo or W, the gap in r²SCAN is typically 0 to 15% below the measured edge of absorption, by our tests."], "caution": "Some of these results are doubtful; see the notes after them.", "values": {"infrared_active_lines": 21, "strongest_line_cm-1": 809, "its_intensity_km_per_mol": 1519, "total_intensity_km_per_mol": 6606, "highest_polar_longitudinal_frequency_cm-1": 917, "lines": [{"frequency_cm-1": 35, "symmetry": "Bg", "relative_intensity": null, "raman_active": true, "kinetic_energy": "Pb 59%, O 38%"}, {"frequency_cm-1": 40, "symmetry": "Ag", "relative_intensity": null, "raman_active": true, "kinetic_energy": "Pb 86%"}, {"frequency_cm-1": 50, "symmetry": "Bg", "relative_intensity": null, "raman_active": true, "kinetic_energy": "Pb 59%, Mo 22%, O 19%"}, {"frequency_cm-1": 52, "symmetry": "Au (∥ b)", "relative_intensity": 9, "raman_active": false, "kinetic_energy": "Mo 37%, O 37%, Pb 25%", "motion": "shifts MoO₄ groups"}, {"frequency_cm-1": 62, "symmetry": "Ag", "relative_intensity": null, "raman_active": true, "kinetic_energy": "Pb 63%, Mo 23%"}, {"frequency_cm-1": 67, "symmetry": "Bu (⊥ b)", "relative_intensity": 3, "raman_active": false, "kinetic_energy": "Pb 79%"}, {"frequency_cm-1": 68, "symmetry": "Au (∥ b)", "relative_intensity": 0, "raman_active": false, "kinetic_energy": "O 80%, Pb 18%", "motion": "turns MoO₄ groups"}, {"frequency_cm-1": 72, "symmetry": "Bu (⊥ b)", "relative_intensity": 0, "raman_active": false, "kinetic_energy": "Pb 90%"}, {"frequency_cm-1": 77, "symmetry": "Bg", "relative_intensity": null, "raman_active": true, "kinetic_energy": "O 48%, Pb 40%"}, {"frequency_cm-1": 80, "symmetry": "Ag", "relative_intensity": null, "raman_active": true, "kinetic_energy": "Mo 39%, O 37%, Pb 24%", "motion": "shifts MoO₄ groups"}, {"frequency_cm-1": 86, "symmetry": "Bu (⊥ b)", "relative_intensity": 7, "raman_active": false, "kinetic_energy": "Mo 38%, O 35%, Pb 27%", "motion": "shifts MoO₄ groups"}, {"frequency_cm-1": 91, "symmetry": "Bg", "relative_intensity": null, "raman_active": true, "kinetic_energy": "O 43%, Pb 33%, Mo 25%"}, {"frequency_cm-1": 94, "symmetry": "Bu (⊥ b)", "relative_intensity": 16, "raman_active": false, "kinetic_energy": "Pb 50%, Mo 29%, O 22%"}, {"frequency_cm-1": 94, "symmetry": "Ag", "relative_intensity": null, "raman_active": true, "kinetic_energy": "Pb 40%, Mo 35%, O 25%", "motion": "shifts MoO₄ groups"}, {"frequency_cm-1": 99, "symmetry": "Au (∥ b)", "relative_intensity": 0, "raman_active": false, "kinetic_energy": "O 70%, Pb 29%", "motion": "turns MoO₄ groups"}, {"frequency_cm-1": 107, "symmetry": "Ag", "relative_intensity": null, "raman_active": true, "kinetic_energy": "Pb 79%"}, {"frequency_cm-1": 109, "symmetry": "Bg", "relative_intensity": null, "raman_active": true, "kinetic_energy": "O 93%", "motion": "turns MoO₄ groups"}, {"frequency_cm-1": 130, "symmetry": "Ag", "relative_intensity": null, "raman_active": true, "kinetic_energy": "O 82%", "motion": "turns MoO₄ groups"}, {"frequency_cm-1": 134, "symmetry": "Au (∥ b)", "relative_intensity": 2, "raman_active": false, "kinetic_energy": "Pb 54%, O 46%"}, {"frequency_cm-1": 135, "symmetry": "Bu (⊥ b)", "relative_intensity": 2, "raman_active": false, "kinetic_energy": "O 91%", "motion": "turns MoO₄ groups"}, {"frequency_cm-1": 147, "symmetry": "Ag", "relative_intensity": null, "raman_active": true, "kinetic_energy": "Pb 94%"}, {"frequency_cm-1": 277, "symmetry": "Au (∥ b)", "relative_intensity": 18, "raman_active": false, "kinetic_energy": "O 82%, Mo 18%", "motion": "bends MoO₄ groups"}, {"frequency_cm-1": 289, "symmetry": "Bg", "relative_intensity": null, "raman_active": true, "kinetic_energy": "O 99%", "motion": "bends MoO₄ groups"}, {"frequency_cm-1": 292, "symmetry": "Bg", "relative_intensity": null, "raman_active": true, "kinetic_energy": "O 89%", "motion": "bends MoO₄ groups"}, {"frequency_cm-1": 293, "symmetry": "Bu (⊥ b)", "relative_intensity": 3, "raman_active": false, "kinetic_energy": "O 96%", "motion": "bends MoO₄ groups"}, {"frequency_cm-1": 296, "symmetry": "Au (∥ b)", "relative_intensity": 1, "raman_active": false, "kinetic_energy": "O 96%", "motion": "bends MoO₄ groups"}, {"frequency_cm-1": 310, "symmetry": "Bu (⊥ b)", "relative_intensity": 15, "raman_active": false, "kinetic_energy": "O 84%, Mo 15%", "motion": "bends MoO₄ groups"}, {"frequency_cm-1": 316, "symmetry": "Au (∥ b)", "relative_intensity": 28, "raman_active": false, "kinetic_energy": "O 97%", "motion": "stretches Pb–O"}, {"frequency_cm-1": 317, "symmetry": "Ag", "relative_intensity": null, "raman_active": true, "kinetic_energy": "O 97%", "motion": "bends MoO₄ groups"}, {"frequency_cm-1": 318, "symmetry": "Bg", "relative_intensity": null, "raman_active": true, "kinetic_energy": "O 93%", "motion": "stretches Pb–O"}, {"frequency_cm-1": 322, "symmetry": "Bu (⊥ b)", "relative_intensity": 3, "raman_active": false, "kinetic_energy": "O 82%, Mo 17%", "motion": "bends MoO₄ groups"}, {"frequency_cm-1": 336, "symmetry": "Ag", "relative_intensity": null, "raman_active": true, "kinetic_energy": "O 82%, Mo 18%", "motion": "bends MoO₄ groups"}, {"frequency_cm-1": 346, "symmetry": "Bg", "relative_intensity": null, "raman_active": true, "kinetic_energy": "O 99%", "motion": "stretches Pb–O"}, {"frequency_cm-1": 349, "symmetry": "Ag", "relative_intensity": null, "raman_active": true, "kinetic_energy": "O 90%", "motion": "bends MoO₄ groups"}, {"frequency_cm-1": 388, "symmetry": "Bu (⊥ b)", "relative_intensity": 32, "raman_active": false, "kinetic_energy": "O 94%", "motion": "stretches Pb–O"}, {"frequency_cm-1": 408, "symmetry": "Bu (⊥ b)", "relative_intensity": 32, "raman_active": false, "kinetic_energy": "O 95%", "motion": "stretches Pb–O"}, {"frequency_cm-1": 475, "symmetry": "Ag", "relative_intensity": null, "raman_active": true, "kinetic_energy": "O 98%", "motion": "stretches Pb–O"}, {"frequency_cm-1": 781, "symmetry": "Ag", "relative_intensity": null, "raman_active": true, "kinetic_energy": "O 78%, Mo 22%", "motion": "stretches Mo–O antisymmetrically"}, {"frequency_cm-1": 802, "symmetry": "Bu (⊥ b)", "relative_intensity": 97, "raman_active": false, "kinetic_energy": "O 79%, Mo 21%", "motion": "stretches Mo–O antisymmetrically"}, {"frequency_cm-1": 808, "symmetry": "Ag", "relative_intensity": null, "raman_active": true, "kinetic_energy": "O 77%, Mo 23%", "motion": "stretches Mo–O antisymmetrically"}, {"frequency_cm-1": 808, "symmetry": "Au (∥ b)", "relative_intensity": 64, "raman_active": false, "kinetic_energy": "O 78%, Mo 22%", "motion": "stretches Mo–O antisymmetrically"}, {"frequency_cm-1": 809, "symmetry": "Bu (⊥ b)", "relative_intensity": 100, "raman_active": false, "kinetic_energy": "O 78%, Mo 21%", "motion": "stretches Mo–O antisymmetrically"}, {"frequency_cm-1": 814, "symmetry": "Bg", "relative_intensity": null, "raman_active": true, "kinetic_energy": "O 78%, Mo 22%", "motion": "stretches Mo–O antisymmetrically"}, {"frequency_cm-1": 912, "symmetry": "Bu (⊥ b)", "relative_intensity": 2, "raman_active": false, "kinetic_energy": "O 99%", "motion": "stretches Mo–O symmetrically"}, {"frequency_cm-1": 912, "symmetry": "Ag", "relative_intensity": null, "raman_active": true, "kinetic_energy": "O 99%", "motion": "stretches Mo–O symmetrically"}]}, "structure": {"cell": {"a": 14.26, "b": 5.818, "c": 7.358, "beta": 113.52}, "sites": [["Pb", "4i", 0.0122, 0, 0.2545], ["Pb", "4i", 0.364, 0, 0.8868], ["Mo", "4i", 0.3312, 0, 0.3395], ["O", "4g", 0, 0.247, 0], ["O", "4i", 0.2008, 0, 0.3031], ["O", "4i", 0.4102, 0, 0.599], ["O", "8j", 0.1449, 0.2578, 0.7795]], "relaxed_in": "r²SCAN", "starting_structure": "a measured one from the Crystallography Open Database"}, "ground_state": {"method": "r²SCAN", "program": "dft", "energy_above_hull_meV_per_atom": 0, "magnetic_order": "none"}, "notes_on_the_results": {"notes": ["The second strongest line, at 802 cm⁻¹, is 97% as strong as the strongest, so a small error could make them change places.", "The Born charges, as means over directions and each element's atoms, are 3.25 for Pb, 4.12 for Mo and −2.12 for O. A line's dipole needn't follow from the mean Born charges, since their principal values run from 2.69 to 3.87 for Pb and from −4.39 to −0.67 for O."]}, "run_times": {"this_property": ["r²SCAN DFPT Γ-point phonons, permittivity and Born charges with their ground state (16 atoms, 36 k-points, further k-points of its own for the field's response): 61 s on 16 vCPUs (Intel Xeon).", "r²SCAN DFPT Γ-point phonons with their ground state (16 atoms, 135 k-points): 61 s on 16 vCPUs (AMD EPYC).", "Together these used 33 vCPU-minutes."]}}